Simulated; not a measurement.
{"material": "amorphous Si₉₁B₉ oxynitride with 36% N", "family": "silicate glasses and oxynitrides", "design": {"base": "Si", "second": "B", "second_percent": 9, "third": null, "third_percent": 0, "fourth": null, "fourth_percent": 0, "nitrogen": 36}, "nominal_atomic_percent": {"B": 3.39, "N": 22.45, "O": 39.91, "Si": 34.25}, "method": "One cell of this glass, which learned potentials quenched from the melt and DFT then relaxed. One cell's values scatter about the glass's. Springs kept the hot anions from pairing. So fast a quench leaves more disorder than a real glass has, and the composition may really crystallise or unmix. VASP then calculated the cells in r²SCAN+rVV10 at one k-point, without spin. A cell counts as relaxed if no force is over 0.15 eV/Å. A learned potential proposes how the ions follow a strain or a field, and directions in which it slides are pinned. That can leave one cell's modulus a fifth too high. The moduli are Voigt's averages, an upper bound. Neighbours are counted within 1.32 times the cation's usual distance to its three nearest anions, and their means are over the cations. The mean bond length averages each kind of bond's median. The formation energy is from the elements' crystals and molecules, whose runs had their own cutoff and k-meshes, with no correction. The electrons' responses are plain r²SCAN's. The spectrum is of independent electrons on a finer mesh, with the empty bands raised by HSE06's shift. Tauc's line is fitted where α is 30,000 to 200,000 per cm, and no gap is given where it ends well below the cells' lowest transitions. The index is at 633 nm, from ε∞ in a finite field, with that spectrum's dispersion.", "check_against_measurements": {"summary": "Against measurements on dense films and bulk glasses of oxides and oxynitrides, this method's mean error, and its root-mean-square error in a change, were: density 1% low and 5% (45 cases); Young's modulus 18% low and 21% (29 cases); index 1% high and 3% (34 cases); dielectric constant κ 3% low and 37% (76 cases); Tauc gap 13% low and 23% (31 cases, and 1 with no value). Over amorphous materials of all sorts, they were 1% high and 2% for 50 bond lengths, and 1% high and 13% for 53 coordination numbers. No formation energy or thermal conductivity was compared.", "properties": {"density": {"bar": "met", "least_change_taken_as_resolved": "12%"}, "Young's modulus": {"bar": "missed, with an error in a change of 21% (23% among films), against a bar of 11% and 64% for predicting no change", "least_change_taken_as_resolved": "26%"}, "refractive index": {"bar": "missed, with an error in a change of 4.1% among films, against a bar of 3.5% and 19% for predicting no change", "least_change_taken_as_resolved": "7%"}, "dielectric constant κ": {"bar": "missed, with an error in a change of 37% (45% among films), against a bar of 15% and 90% for predicting no change", "least_change_taken_as_resolved": "57%"}, "Tauc gap": {"bar": "missed, with an error in a change of 23%, against a bar of 9% and 39% for predicting no change", "least_change_taken_as_resolved": "26%"}, "mean bond length": {"bar": "missed, with an error in a change of 2.7% among films, against a bar of 2% and 22% for predicting no change", "least_change_taken_as_resolved": "4%"}, "mean coordination number": {"bar": "missed, with an error in a change of 13% (15% among films), against a bar of 10% and 69% for predicting no change", "least_change_taken_as_resolved": "17%"}}}, "caution": "Some of these results are doubtful; see the notes after them.", "atoms_in_the_cell": {"B": 3, "N": 23, "O": 40, "Si": 35}, "density_g_per_cm3": 2.679, "youngs_modulus_gpa": 130.257, "mean_coordination": 3.895, "mean_bond_length_angstrom": 1.656, "formation_energy_ev_per_atom": -2.142, "bulk_modulus_gpa": 84.546, "shear_modulus_gpa": 52.387, "failures": [], "structure_from_the_learned_potential": {"cubic_cell_side_angstrom": 10.719, "positions_angstrom": {"B": [[4.226, 6.005, 10.003], [5.948, 9.443, 4.981], [8.245, 0.607, 7.753]], "N": [[3.313, 6.467, 2.231], [4.703, 4.922, 9.209], [10.257, 0.159, 1.801], [0.659, 2.982, 8.043], [2.805, 6.384, 9.664], [10.338, 7.221, 5.871], [1.118, 4.603, 5.655], [3.602, 5.094, 4.392], [6.896, 8.365, 5.066], [2.475, 6.397, 6.645], [0.464, 1.614, 10.122], [9.705, 9.585, 4.149], [5.831, 10.373, 3.881], [1.096, 4.309, 0.025], [0.998, 7.239, 3.896], [5.753, 6.722, 3.163], [1.794, 9.09, 1.79], [5.212, 6.605, 0.204], [7.458, 5.465, 9.411], [1.307, 8.42, 8.272], [3.921, 3.685, 6.704], [4.58, 8.94, 1.815], [5.855, 3.013, 8.134]], "O": [[5.472, 10.097, 9.066], [5.011, 1.388, 5.942], [10.085, 5.312, 7.617], [7.893, 6.31, 6.535], [0.107, 6.64, 9.762], [3.661, 7.918, 4.458], [10.47, 2.737, 1.757], [9.051, 1.497, 8.408], [3.66, 0.836, 1.522], [7.887, 0.898, 6.478], [7.912, 10.194, 8.404], [9.318, 7.87, 8.247], [7.252, 8.74, 2.395], [7.818, 6.484, 1.128], [7.194, 8.247, 10.11], [0.404, 0.193, 7.585], [6.427, 8.065, 7.719], [2.984, 10.652, 7.995], [10.566, 9.296, 10.324], [8.499, 1.702, 0.344], [6.371, 10.68, 0.955], [9.332, 1.554, 4.424], [6.935, 3.051, 5.522], [2.99, 2.845, 9.338], [8.699, 6.927, 3.538], [7.892, 0.837, 2.701], [3.29, 0.0, 4.349], [2.037, 9.327, 5.989], [9.887, 5.216, 1.922], [1.542, 4.371, 2.748], [5.36, 6.376, 5.885], [6.012, 2.38, 1.298], [4.666, 2.132, 3.54], [1.139, 6.582, 1.231], [4.916, 9.508, 5.943], [3.188, 9.799, 10.362], [9.949, 8.057, 1.701], [3.898, 8.238, 8.233], [3.823, 3.704, 1.782], [9.421, 3.257, 6.236]], "Si": [[4.501, 2.221, 1.934], [6.021, 9.771, 2.249], [6.31, 4.458, 8.943], [4.766, 7.207, 1.763], [7.175, 7.624, 3.556], [1.87, 7.431, 2.408], [10.224, 8.087, 4.394], [5.557, 2.833, 6.416], [9.188, 6.648, 1.928], [7.25, 1.289, 1.289], [1.38, 5.974, 10.484], [4.575, 6.527, 4.445], [0.39, 4.194, 1.625], [2.855, 4.774, 5.933], [3.926, 9.713, 8.939], [0.115, 9.368, 1.236], [9.331, 0.272, 3.351], [6.62, 7.283, 6.366], [3.269, 9.921, 1.247], [6.943, 6.666, 10.483], [1.371, 3.039, 9.635], [4.113, 3.54, 8.404], [3.094, 4.811, 2.767], [9.354, 6.667, 7.136], [2.599, 7.261, 8.143], [10.629, 8.133, 9.185], [1.639, 9.884, 7.461], [8.398, 2.199, 5.59], [4.702, 0.821, 4.456], [3.437, 9.334, 5.202], [10.108, 1.516, 0.758], [6.777, 9.155, 8.84], [1.079, 6.401, 5.49], [10.644, 1.475, 8.475], [10.711, 4.017, 6.847]]}}, "structure_relaxed_by_dft": {"cubic_cell_side_angstrom": 10.702, "positions_angstrom": {"B": [[4.233, 5.998, 9.998], [5.952, 9.439, 4.982], [8.231, 0.611, 7.739]], "N": [[3.313, 6.465, 2.233], [4.724, 4.904, 9.23], [10.223, 0.147, 1.795], [0.67, 2.975, 8.025], [2.808, 6.363, 9.645], [10.305, 7.202, 5.864], [1.116, 4.589, 5.639], [3.605, 5.079, 4.378], [6.898, 8.356, 5.071], [2.467, 6.375, 6.632], [0.466, 1.604, 10.105], [9.651, 9.565, 4.142], [5.839, 10.373, 3.883], [1.092, 4.295, 0.032], [0.983, 7.23, 3.892], [5.755, 6.718, 3.167], [1.791, 9.075, 1.779], [5.213, 6.605, 0.211], [7.476, 5.459, 9.402], [1.306, 8.403, 8.257], [3.921, 3.68, 6.702], [4.578, 8.937, 1.824], [5.849, 3.001, 8.131]], "O": [[5.467, 10.098, 9.046], [4.98, 1.381, 5.931], [10.085, 5.3, 7.611], [7.87, 6.281, 6.535], [0.109, 6.633, 9.757], [3.641, 7.893, 4.452], [10.454, 2.72, 1.759], [9.036, 1.513, 8.383], [3.65, 0.846, 1.504], [7.861, 0.906, 6.465], [7.911, 10.182, 8.398], [9.291, 7.85, 8.244], [7.253, 8.738, 2.396], [7.806, 6.474, 1.144], [7.193, 8.24, 10.107], [0.384, 0.186, 7.564], [6.42, 8.054, 7.719], [2.974, 10.644, 7.974], [10.537, 9.295, 10.299], [8.491, 1.702, 0.319], [6.361, 10.672, 0.944], [9.309, 1.559, 4.412], [6.904, 3.053, 5.503], [2.995, 2.839, 9.334], [8.707, 6.931, 3.544], [7.88, 0.863, 2.68], [3.287, 10.694, 4.315], [2.025, 9.317, 5.971], [9.869, 5.195, 1.946], [1.541, 4.352, 2.757], [5.341, 6.369, 5.89], [6.003, 2.394, 1.265], [4.666, 2.134, 3.516], [1.145, 6.549, 1.241], [4.9, 9.49, 5.929], [3.183, 9.783, 10.344], [9.944, 8.034, 1.688], [3.896, 8.226, 8.224], [3.815, 3.712, 1.76], [9.392, 3.261, 6.228]], "Si": [[4.491, 2.232, 1.909], [6.021, 9.771, 2.251], [6.334, 4.429, 8.959], [4.771, 7.206, 1.768], [7.174, 7.622, 3.557], [1.865, 7.424, 2.41], [10.192, 8.072, 4.392], [5.538, 2.816, 6.416], [9.183, 6.633, 1.931], [7.241, 1.303, 1.265], [1.384, 5.96, 10.47], [4.571, 6.512, 4.439], [0.39, 4.179, 1.631], [2.852, 4.754, 5.914], [3.921, 9.706, 8.918], [0.113, 9.354, 1.228], [9.308, 0.272, 3.343], [6.607, 7.27, 6.365], [3.268, 9.905, 1.247], [6.943, 6.653, 10.473], [1.371, 3.028, 9.624], [4.119, 3.547, 8.405], [3.089, 4.81, 2.758], [9.332, 6.643, 7.134], [2.6, 7.241, 8.123], [10.61, 8.122, 9.169], [1.627, 9.868, 7.445], [8.372, 2.206, 5.573], [4.692, 0.824, 4.439], [3.426, 9.316, 5.187], [10.092, 1.504, 0.753], [6.773, 9.147, 8.837], [1.062, 6.389, 5.483], [10.628, 1.475, 8.459], [10.7, 4.003, 6.828]]}}, "notes_on_the_results": {"known_limit": "Over the 6 cells of amorphous Si₉₁B₉ oxynitride with 36% N, 4 of the 20 B atoms have only two neighbours. The learned potential's fast quench often leaves such atoms, so boron's coordination here, and the properties that depend on it, needn't be a real glass's."}, "run_times": ["melt and quench on the learned potential PET-MAD-S 1.6 (with VASP's single points, to correct its pressure), 5 runs (96 to 101 atoms): 5,287 to 7,762 s each on 4 vCPUs (AMD EPYC).", "r²SCAN+rVV10 relaxation in VASP, 6 runs (96 to 104 atoms): 228 to 397 s each on 16 vCPUs (AMD EPYC).", "r²SCAN response to a field in VASP, 4 runs (98 to 104 atoms): 939 to 1,449 s each on 16 vCPUs (AMD EPYC, Intel Xeon).", "r²SCAN+rVV10 force constants in VASP, 4 runs (98 to 104 atoms): 418 to 695 s each on 16 vCPUs (AMD EPYC, Intel Xeon).", "r²SCAN+rVV10 elastic constants in VASP, 6 runs (96 to 104 atoms): 793 to 1,205 s each on 16 vCPUs (AMD EPYC).", "HSE06 levels in VASP, 4 runs (98 to 104 atoms): 84 to 187 s each on 16 vCPUs (AMD EPYC).", "r²SCAN optical spectrum in VASP, 4 runs (98 to 104 atoms): 364 to 649 s each on 16 vCPUs (AMD EPYC).", "melt and quench on the learned potential PET-MAD-S 1.6 (104 atoms): 8,266 s on 4 vCPUs (AMD EPYC)."]}